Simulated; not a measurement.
{"formula": "CaHf15O31", "space_group": "P1", "property": "refractive index and optical absorption", "method": {"name": "r²SCAN by independent particles, moved to HSE06's gap, without excitons, local fields, phonons or spin–orbit coupling", "program": "dft", "known_error": "In our tests on 54 crystals with direct gaps over 1.2 eV, it missed the refractive index measured below the gap by 3% on average, while Abbe numbers were about a quarter too high, and absorption near the edge was often only half the measured."}, "notes": ["The remaining notes are on the crystal's structure and ground state.", "The gap in r²SCAN is typically 20 to 30% too narrow, by our tests."], "structure": {"cell": {"a": 7.27, "b": 7.283, "c": 10.2, "alpha": 90.03, "beta": 89.8, "gamma": 87.51}, "sites": [["Ca", "1a", -0.0005, 0.0026, -0.0007], ["Hf", "1a", 0.0052, 0.0204, 0.5069], ["Hf", "1a", 0.0075, 0.475, 0.9989], ["Hf", "1a", 0.0206, 0.4995, 0.5058], ["Hf", "1a", 0.2188, 0.2338, 0.2519], ["Hf", "1a", 0.2217, 0.2328, 0.7524], ["Hf", "1a", 0.2372, 0.7185, 0.7538], ["Hf", "1a", 0.255, 0.7151, 0.2758], ["Hf", "1a", 0.4973, 0.5259, 0.0047], ["Hf", "1a", 0.5109, 0.5198, 0.5117], ["Hf", "1a", 0.5191, 0.008, 0.0076], ["Hf", "1a", 0.524, 0.0088, 0.5067], ["Hf", "1a", 0.7192, 0.7446, 0.7619], ["Hf", "1a", 0.7242, 0.7399, 0.2583], ["Hf", "1a", 0.7373, 0.2188, 0.7578], ["Hf", "1a", 0.7391, 0.2208, 0.2561], ["O", "1a", 0.0941, 0.7659, 0.5707], ["O", "1a", 0.1521, 0.9706, 0.3216], ["O", "1a", 0.1621, 0.972, 0.8036], ["O", "1a", 0.2259, 0.5037, 0.1301], ["O", "1a", 0.255, 0.4676, 0.6314], ["O", "1a", 0.2693, 0.4821, 0.8844], ["O", "1a", 0.2709, 0.0934, 0.5684], ["O", "1a", 0.2745, 0.0843, 0.084], ["O", "1a", 0.2815, 0.4808, 0.3847], ["O", "1a", 0.4616, 0.7498, 0.1364], ["O", "1a", 0.4693, 0.166, 0.8315], ["O", "1a", 0.4713, 0.1558, 0.3305], ["O", "1a", 0.4721, 0.7565, 0.635], ["O", "1a", 0.4765, 0.7752, 0.8856], ["O", "1a", 0.4876, 0.7741, 0.3874], ["O", "1a", 0.5791, 0.2832, 0.0836], ["O", "1a", 0.5883, 0.2703, 0.5816], ["O", "1a", 0.6588, 0.4747, 0.3324], ["O", "1a", 0.6607, 0.4768, 0.834], ["O", "1a", 0.7369, 0.9712, 0.1383], ["O", "1a", 0.7539, 0.9857, 0.8755], ["O", "1a", 0.7603, 0.9678, 0.6307], ["O", "1a", 0.7746, 0.5884, 0.5826], ["O", "1a", 0.776, 0.9866, 0.383], ["O", "1a", 0.7816, 0.6083, 0.0771], ["O", "1a", 0.9617, 0.2656, 0.1339], ["O", "1a", 0.9654, 0.2572, 0.6275], ["O", "1a", 0.9744, 0.6718, 0.8435], ["O", "1a", 0.9781, 0.6579, 0.3238], ["O", "1a", 0.9816, 0.2704, 0.872], ["O", "1a", 0.9896, 0.2719, 0.3807]], "relaxed_in": "r²SCAN", "starting_structure": "a calculated one from the Open Quantum Materials Database"}, "values": {"refractive_index_at_long_wavelengths": 2.08, "electronic_permittivity": 4.32, "refractive_index_at_589_nm": 2.11, "refractive_index_at_589_nm_by_polarisation": {"at 37° from a": 2.09, "at 17° from c": 2.1, "at 37° from b": 2.14}, "birefringence_at_long_wavelengths": 0.042, "birefringence_at_589_nm": 0.046, "abbe_number": 47, "onset_of_direct_absorption_at_1_per_μm_eV": 5.28, "onset_above_band_gap_eV": 0.17, "onset_of_direct_absorption_at_10_per_μm_eV": 6.47, "direct_absorption_at_589_nm_per_μm": 0, "efficiency_of_an_ideal_solar_cell_0.5_μm_thick_by_direct_absorption_percent": 0.0}, "ground_state": {"method": "r²SCAN", "program": "dft", "energy_above_hull_meV_per_atom": 60, "magnetic_order": "none"}, "notes_on_the_results": {"notes": ["Every transition is moved up by 1.07 eV, which makes the least direct gap 5.11 eV, as in HSE06. That is also its band gap. The calculated cell is nearly 4 copies of a smaller one, whose bands it folds together, so the least direct gap here may be an indirect gap of that smaller cell.", "The transition across r²SCAN's least direct gap, at Γ in this cell's folded zone, is weak: its Kane energy 2|p|²/m is 0.03 eV, as a mean over polarisations. The first transition at that point whose mean Kane energy is 1 eV or more lies 1.72 eV higher.", "Some polarisation reaches 1 per μm at 5.25 eV, and at 5.54 eV all of them do, a spread of 0.29 eV. The first polarisation lies at 41° from a and the last at 36° from c, 71° apart.", "The onsets share the error of HSE06's gap. In our tests on crystals other than halides to which it gave 4 to 6 eV, HSE06 missed 14 measured band gaps by 0.4 eV on average, nearly always too narrow, and 28 edges of absorption by as much, either way."]}, "run_times": {"this_property": ["HSE06 single point with band energies (47 atoms, 12 k-points, bands at 7 k-points): 77 s on 32 vCPUs (Intel Xeon).", "r²SCAN single point with independent-particle optics (47 atoms, 36 k-points, 18-point k-mesh for the optics, 497 bands, k·p interpolation between the k-points): 73 s on 16 vCPUs (AMD EPYC).", "r²SCAN single point with independent-particle optics (47 atoms, 36 k-points, 1 k-point for the optics, 155 empty bands): 88 s on 16 vCPUs (Intel Xeon).", "Together these used 84 vCPU-minutes."]}}